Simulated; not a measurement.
{"material": "amorphous Sn₀.₈Hf₀.₂O₂ on GaN", "family": "amorphous insulators on GaN and silicon carbide", "design": {"channel": "GaN", "host": "Sn", "guest": "Hf", "share": 0.2, "nitrogen": 0}, "what": "one periodic stack of amorphous Sn₀.₈Hf₀.₂O₂ and GaN(0001), with two interfaces", "formula": "Ga120Hf8Sn32H18N120O89", "method": "Quenched from the melt with the learned potential PET-MAD, and partly relaxed in r²SCAN with the channel's inner planes held. The barriers use this stack's line-up, HSE06 edges for the channel, and dielectric-dependent PBE0 edges for the vibrating glass. The channel is two mirrored halves, whose backs are capped with hydrogen and face each other across a gap.", "check_against_measurements": {"summary": "Barriers for holes were compared with 18 photoemission values from three groups, mostly of simple oxides on GaN. A change of insulator within one group's values was 0.63 eV off, against 1.03 eV for predicting no change, but among the metal oxides alone it was hardly better than predicting no change. Barriers for electrons failed the same check (1.6 eV off, no better than no change), and oxynitrides, the interface's own dipole and the other properties are unchecked.", "properties": {"barrier for holes": {"bar": "missed, with an error in a change of 0.63 eV, where 0.5 was allowed and predicting no change gives 1.03", "least_change_taken_as_resolved": "0.65 eV"}}, "failed": {"barrier for electrons": "an error in a change of 1.63 eV, against a bar of 0.50 and 1.60 for predicting no change"}}, "known_limit": "Against 12 measured cases on GaN and SiC, ten of this method's conduction edges were within about 0.8 eV, as often high as low. MgO's was about 3 eV too low, and that of an oxide of Al and Ti 1.5 eV too high. So a change in the barrier for electrons between insulators was no better than predicting none.", "caveats": ["By our own rule, a cell is partly crystallised if its cations' strongest Bragg peak is over half a perfect crystal's. Glassy ones have 0.15 to 0.4 of it, and some lie between.", "The hybrid's gaps of these glasses can miss those of real films by about 2 eV either way. Silica's is 9.9 eV against a measured 8.9 (Afanas'ev and Stesmans, 2000), and MgO's barriers on GaN are 2.3 eV for holes and 0.1 for electrons, against a measured 1.2 and 2.8 (Supardan and colleagues, 2019)."], "quench_ps": 13.8, "partly_crystallised": false, "strongest_bragg_peak_of_the_cations": 0.25, "barriers_ev": {"electrons": -1.033, "holes": 1.48}, "r2scan_gap_at_one_k_point_ev": 1.659, "largest_force_left_ev_angstrom": 0.108, "structure_from_learned_potential": {"lattice_angstrom": [[9.567, 5.524, 0.0], [-9.567, 5.524, 0.0], [0.0, 0.0, 47.601]], "sites_fractional": [["Ga", 0.9954, 0.5011, 0.5915], ["Ga", 0.1655, 0.8344, 0.5891], ["Ga", 0.9967, 0.0009, 0.5904], ["Ga", 0.1681, 0.337, 0.5911], ["Ga", 0.3305, 0.6671, 0.5895], ["Ga", 0.3323, 0.1684, 0.5895], ["Ga", 0.4997, 0.5027, 0.588], ["Ga", 0.6641, 0.8361, 0.5896], ["Ga", 0.4964, 0.9988, 0.5889], ["Ga", 0.6645, 0.3323, 0.5897], ["Ga", 0.831, 0.6668, 0.5886], ["Ga", 0.8334, 0.1664, 0.5902], ["N", 0.163, 0.667, 0.5763], ["N", 0.3322, 0.0022, 0.576], ["N", 0.1643, 0.1668, 0.5768], ["N", 0.332, 0.5015, 0.5756], ["N", 0.4983, 0.835, 0.5754], ["N", 0.498, 0.3334, 0.5757], ["N", 0.6657, 0.6702, 0.5757], ["N", 0.8326, 0.0009, 0.5759], ["N", 0.6657, 0.1643, 0.5761], ["N", 0.8302, 0.4999, 0.5758], ["N", 0.9988, 0.8352, 0.5761], ["N", 0.9996, 0.335, 0.5775], ["Ga", 0.1659, 0.6663, 0.5354], ["Ga", 0.3333, 0.0004, 0.5349], ["Ga", 0.1661, 0.1667, 0.5356], ["Ga", 0.3328, 0.5001, 0.535], ["Ga", 0.4999, 0.8335, 0.5349], ["Ga", 0.5001, 0.3331, 0.535], ["Ga", 0.6667, 0.6674, 0.5349], ["Ga", 0.8334, 0.0002, 0.5352], ["Ga", 0.6668, 0.1662, 0.5353], ["Ga", 0.8333, 0.4998, 0.5352], ["Ga", 0.9999, 0.8339, 0.5352], ["Ga", 0.0002, 0.3338, 0.536], ["N", 0.0, 0.5, 0.5214], ["N", 0.1667, 0.8333, 0.5214], ["N", 0.0, 0.0, 0.5214], ["N", 0.1667, 0.3333, 0.5214], ["N", 0.3333, 0.6667, 0.5214], ["N", 0.3333, 0.1667, 0.5214], ["N", 0.5, 0.5, 0.5214], ["N", 0.6667, 0.8333, 0.5214], ["N", 0.5, 0.0, 0.5214], ["N", 0.6667, 0.3333, 0.5214], ["N", 0.8333, 0.6667, 0.5214], ["N", 0.8333, 0.1667, 0.5214], ["Ga", 0.0, 0.5, 0.4803], ["Ga", 0.1667, 0.8333, 0.4803], ["Ga", 0.0, 0.0, 0.4803], ["Ga", 0.1667, 0.3333, 0.4803], ["Ga", 0.3333, 0.6667, 0.4803], ["Ga", 0.3333, 0.1667, 0.4803], ["Ga", 0.5, 0.5, 0.4803], ["Ga", 0.6667, 0.8333, 0.4803], ["Ga", 0.5, 0.0, 0.4803], ["Ga", 0.6667, 0.3333, 0.4803], ["Ga", 0.8333, 0.6667, 0.4803], ["Ga", 0.8333, 0.1667, 0.4803], ["N", 0.1667, 0.6667, 0.4669], ["N", 0.3333, 1.0, 0.4669], ["N", 0.1667, 0.1667, 0.4669], ["N", 0.3333, 0.5, 0.4669], ["N", 0.5, 0.8333, 0.4669], ["N", 0.5, 0.3333, 0.4669], ["N", 0.6667, 0.6667, 0.4669], ["N", 0.8333, 1.0, 0.4669], ["N", 0.6667, 0.1667, 0.4669], ["N", 0.8333, 0.5, 0.4669], ["N", 0.0, 0.8333, 0.4669], ["N", 1.0, 0.3333, 0.4669], ["Ga", 0.1667, 0.6667, 0.4257], ["Ga", 0.3333, 1.0, 0.4257], ["Ga", 0.1667, 0.1667, 0.4257], ["Ga", 0.3333, 0.5, 0.4257], ["Ga", 0.5, 0.8333, 0.4257], ["Ga", 0.5, 0.3333, 0.4257], ["Ga", 0.6667, 0.6667, 0.4257], ["Ga", 0.8333, 1.0, 0.4257], ["Ga", 0.6667, 0.1667, 0.4257], ["Ga", 0.8333, 0.5, 0.4257], ["Ga", 0.0, 0.8333, 0.4257], ["Ga", 1.0, 0.3333, 0.4257], ["N", 0.0, 0.5, 0.4123], ["N", 0.1667, 0.8333, 0.4123], ["N", 0.0, 0.0, 0.4123], ["N", 0.1667, 0.3333, 0.4123], ["N", 0.3333, 0.6667, 0.4123], ["N", 0.3333, 0.1667, 0.4123], ["N", 0.5, 0.5, 0.4123], ["N", 0.6667, 0.8333, 0.4123], ["N", 0.5, 0.0, 0.4123], ["N", 0.6667, 0.3333, 0.4123], ["N", 0.8333, 0.6667, 0.4123], ["N", 0.8333, 0.1667, 0.4123], ["Ga", 0.0, 0.5, 0.3712], ["Ga", 0.1667, 0.8333, 0.3712], ["Ga", 0.0, 0.0, 0.3712], ["Ga", 0.1667, 0.3333, 0.3712], ["Ga", 0.3333, 0.6667, 0.3712], ["Ga", 0.3333, 0.1667, 0.3712], ["Ga", 0.5, 0.5, 0.3712], ["Ga", 0.6667, 0.8333, 0.3712], ["Ga", 0.5, 0.0, 0.3712], ["Ga", 0.6667, 0.3333, 0.3712], ["Ga", 0.8333, 0.6667, 0.3712], ["Ga", 0.8333, 0.1667, 0.3712], ["N", 0.1667, 0.6667, 0.3577], ["N", 0.3333, 1.0, 0.3577], ["N", 0.1667, 0.1667, 0.3577], ["N", 0.3333, 0.5, 0.3577], ["N", 0.5, 0.8333, 0.3577], ["N", 0.5, 0.3333, 0.3577], ["N", 0.6667, 0.6667, 0.3577], ["N", 0.8333, 1.0, 0.3577], ["N", 0.6667, 0.1667, 0.3577], ["N", 0.8333, 0.5, 0.3577], ["N", 0.0, 0.8333, 0.3577], ["N", 1.0, 0.3333, 0.3577], ["H", 0.3333, 1.0, 0.3363], ["H", 0.1667, 0.1667, 0.3363], ["H", 0.3333, 0.5, 0.3363], ["H", 0.5, 0.8333, 0.3363], ["H", 0.6667, 0.6667, 0.3363], ["H", 0.6667, 0.1667, 0.3363], ["H", 0.8333, 0.5, 0.3363], ["H", 0.0, 0.8333, 0.3363], ["H", 1.0, 0.3333, 0.3363], ["Ga", 0.9989, 0.4986, 0.9982], ["Ga", 0.1663, 0.8316, 0.0005], ["Ga", 0.0017, 0.0011, 0.0028], ["Ga", 0.164, 0.3287, 0.0008], ["Ga", 0.333, 0.667, 0.9994], ["Ga", 0.3332, 0.1649, 0.0009], ["Ga", 0.4985, 0.4979, 0.001], ["Ga", 0.6658, 0.8315, 0.9986], ["Ga", 0.498, 0.9964, 0.9975], ["Ga", 0.6671, 0.333, 0.0008], ["Ga", 0.8319, 0.6648, 0.0011], ["Ga", 0.8322, 0.1615, 0.9969], ["N", 0.165, 0.6648, 0.0132], ["N", 0.3335, 0.9985, 0.0134], ["N", 0.1694, 0.1669, 0.0148], ["N", 0.3311, 0.4981, 0.0136], ["N", 0.4998, 0.8328, 0.013], ["N", 0.4991, 0.3315, 0.014], ["N", 0.665, 0.6645, 0.0134], ["N", 0.8323, 0.998, 0.0136], ["N", 0.666, 0.1639, 0.0119], ["N", 0.8333, 0.4991, 0.014], ["N", 0.9991, 0.8313, 0.0141], ["N", 0.9968, 0.3298, 0.0124], ["Ga", 0.1662, 0.6659, 0.054], ["Ga", 0.334, 0.9997, 0.0542], ["Ga", 0.1676, 0.1672, 0.0552], ["Ga", 0.333, 0.5, 0.0543], ["Ga", 0.5001, 0.8335, 0.0537], ["Ga", 0.5001, 0.3332, 0.0547], ["Ga", 0.6666, 0.6669, 0.0543], ["Ga", 0.8325, 0.0001, 0.0542], ["Ga", 0.6668, 0.1656, 0.0534], ["Ga", 0.8339, 0.4999, 0.0545], ["Ga", 0.0002, 0.8328, 0.0548], ["Ga", 0.9988, 0.3325, 0.0535], ["N", 0.0, 0.5, 0.068], ["N", 0.1667, 0.8333, 0.068], ["N", 0.0, 0.0, 0.068], ["N", 0.1667, 0.3333, 0.068], ["N", 0.3333, 0.6667, 0.068], ["N", 0.3333, 0.1667, 0.068], ["N", 0.5, 0.5, 0.068], ["N", 0.6667, 0.8333, 0.068], ["N", 0.5, 0.0, 0.068], ["N", 0.6667, 0.3333, 0.068], ["N", 0.8333, 0.6667, 0.068], ["N", 0.8333, 0.1667, 0.068], ["Ga", 0.0, 0.5, 0.1091], ["Ga", 0.1667, 0.8333, 0.1091], ["Ga", 0.0, 0.0, 0.1091], ["Ga", 0.1667, 0.3333, 0.1091], ["Ga", 0.3333, 0.6667, 0.1091], ["Ga", 0.3333, 0.1667, 0.1091], ["Ga", 0.5, 0.5, 0.1091], ["Ga", 0.6667, 0.8333, 0.1091], ["Ga", 0.5, 0.0, 0.1091], ["Ga", 0.6667, 0.3333, 0.1091], ["Ga", 0.8333, 0.6667, 0.1091], ["Ga", 0.8333, 0.1667, 0.1091], ["N", 0.1667, 0.6667, 0.1226], ["N", 0.3333, 1.0, 0.1226], ["N", 0.1667, 0.1667, 0.1226], ["N", 0.3333, 0.5, 0.1226], ["N", 0.5, 0.8333, 0.1226], ["N", 0.5, 0.3333, 0.1226], ["N", 0.6667, 0.6667, 0.1226], ["N", 0.8333, 1.0, 0.1226], ["N", 0.6667, 0.1667, 0.1226], ["N", 0.8333, 0.5, 0.1226], ["N", 0.0, 0.8333, 0.1226], ["N", 1.0, 0.3333, 0.1226], ["Ga", 0.1667, 0.6667, 0.1637], ["Ga", 0.3333, 1.0, 0.1637], ["Ga", 0.1667, 0.1667, 0.1637], ["Ga", 0.3333, 0.5, 0.1637], ["Ga", 0.5, 0.8333, 0.1637], ["Ga", 0.5, 0.3333, 0.1637], ["Ga", 0.6667, 0.6667, 0.1637], ["Ga", 0.8333, 1.0, 0.1637], ["Ga", 0.6667, 0.1667, 0.1637], ["Ga", 0.8333, 0.5, 0.1637], ["Ga", 0.0, 0.8333, 0.1637], ["Ga", 1.0, 0.3333, 0.1637], ["N", 0.0, 0.5, 0.1771], ["N", 0.1667, 0.8333, 0.1771], ["N", 0.0, 0.0, 0.1771], ["N", 0.1667, 0.3333, 0.1771], ["N", 0.3333, 0.6667, 0.1771], ["N", 0.3333, 0.1667, 0.1771], ["N", 0.5, 0.5, 0.1771], ["N", 0.6667, 0.8333, 0.1771], ["N", 0.5, 0.0, 0.1771], ["N", 0.6667, 0.3333, 0.1771], ["N", 0.8333, 0.6667, 0.1771], ["N", 0.8333, 0.1667, 0.1771], ["Ga", 0.0, 0.5, 0.2182], ["Ga", 0.1667, 0.8333, 0.2182], ["Ga", 0.0, 0.0, 0.2182], ["Ga", 0.1667, 0.3333, 0.2182], ["Ga", 0.3333, 0.6667, 0.2182], ["Ga", 0.3333, 0.1667, 0.2182], ["Ga", 0.5, 0.5, 0.2182], ["Ga", 0.6667, 0.8333, 0.2182], ["Ga", 0.5, 0.0, 0.2182], ["Ga", 0.6667, 0.3333, 0.2182], ["Ga", 0.8333, 0.6667, 0.2182], ["Ga", 0.8333, 0.1667, 0.2182], ["N", 0.1667, 0.6667, 0.2317], ["N", 0.3333, 1.0, 0.2317], ["N", 0.1667, 0.1667, 0.2317], ["N", 0.3333, 0.5, 0.2317], ["N", 0.5, 0.8333, 0.2317], ["N", 0.5, 0.3333, 0.2317], ["N", 0.6667, 0.6667, 0.2317], ["N", 0.8333, 1.0, 0.2317], ["N", 0.6667, 0.1667, 0.2317], ["N", 0.8333, 0.5, 0.2317], ["N", 0.0, 0.8333, 0.2317], ["N", 1.0, 0.3333, 0.2317], ["H", 0.3333, 1.0, 0.2531], ["H", 0.1667, 0.1667, 0.2531], ["H", 0.3333, 0.5, 0.2531], ["H", 0.5, 0.8333, 0.2531], ["H", 0.6667, 0.6667, 0.2531], ["H", 0.6667, 0.1667, 0.2531], ["H", 0.8333, 0.5, 0.2531], ["H", 0.0, 0.8333, 0.2531], ["H", 1.0, 0.3333, 0.2531], ["O", 0.5341, 0.6863, 0.6724], ["O", 0.1756, 0.0065, 0.9192], ["O", 0.255, 0.5334, 0.8108], ["O", 0.3218, 0.6528, 0.9614], ["Sn", 0.9975, 0.8402, 0.94], ["O", 0.6575, 0.8444, 0.6283], ["O", 0.5606, 0.3036, 0.853], ["O", 0.8334, 0.9925, 0.7825], ["O", 0.1956, 0.2468, 0.7413], ["O", 0.2954, 0.8299, 0.9072], ["O", 0.8852, 0.06, 0.844], ["Sn", 0.433, 0.7008, 0.7457], ["Sn", 0.8434, 0.8978, 0.8171], ["O", 0.9055, 0.9245, 0.9182], ["Sn", 0.324, 0.0122, 0.6542], ["O", 0.9747, 0.9887, 0.6297], ["Hf", 0.1216, 0.1528, 0.932], ["Sn", 0.8219, 0.9895, 0.6556], ["O", 0.628, 0.7944, 0.7316], ["Sn", 0.6459, 0.2895, 0.8877], ["O", 0.0399, 0.48, 0.6966], ["Sn", 0.3348, 0.338, 0.6495], ["O", 0.0211, 0.2767, 0.8027], ["O", 0.151, 0.9192, 0.7275], ["Sn", 0.4946, 0.3347, 0.9386], ["O", 0.3439, 0.8195, 0.7393], ["O", 0.8325, 0.142, 0.9588], ["O", 0.5074, 0.4962, 0.6266], ["O", 0.656, 0.454, 0.9117], ["O", 0.0634, 0.0096, 0.8179], ["O", 0.4978, 0.1591, 0.6753], ["O", 0.2756, 0.2877, 0.8053], ["O", 0.8302, 0.6799, 0.6273], ["O", 0.4649, 0.54, 0.845], ["O", 0.6667, 0.8214, 0.9609], ["O", 0.0191, 0.7705, 0.791], ["O", 0.2366, 0.2605, 0.688], ["Sn", 0.836, 0.5051, 0.9391], ["Sn", 0.1167, 0.7343, 0.8822], ["O", 0.4768, 0.4805, 0.9618], ["O", 0.4812, 0.999, 0.6293], ["Sn", 0.7849, 0.9863, 0.735], ["O", 0.0254, 0.6415, 0.7344], ["O", 0.749, 0.3876, 0.7255], ["Hf", 0.0858, 0.5112, 0.8332], ["O", 0.4484, 0.7875, 0.7876], ["O", 0.4851, 0.1703, 0.9142], ["O", 0.3423, 0.9869, 0.8064], ["Sn", 0.8187, 0.1751, 0.7831], ["Sn", 0.7722, 0.9762, 0.9351], ["O", 0.3363, 0.1742, 0.6295], ["O", 0.3445, 0.1674, 0.9612], ["O", 0.8088, 0.3484, 0.773], ["O", 0.8208, 0.1459, 0.6295], ["O", 0.759, 0.2056, 0.8707], ["Sn", 0.0997, 0.1963, 0.8337], ["Sn", 0.4771, 0.9847, 0.7791], ["Hf", 0.6305, 0.355, 0.761], ["Sn", 0.3355, 0.9936, 0.9376], ["Hf", 0.4469, 0.7887, 0.8958], ["Sn", 0.6618, 0.162, 0.6494], ["O", 0.112, 0.8857, 0.8623], ["O", 0.6625, 0.3642, 0.9626], ["O", 0.6523, 0.9961, 0.6713], ["Hf", 0.9494, 0.411, 0.7337], ["O", 0.349, 0.6923, 0.6267], ["O", 0.4464, 0.6118, 0.9089], ["O", 0.8475, 0.6719, 0.9617], ["Hf", 0.4759, 0.8049, 0.6555], ["O", 0.0288, 0.5316, 0.8743], ["O", 0.1858, 0.7214, 0.8359], ["O", 0.7767, 0.3055, 0.6777], ["O", 0.8133, 0.7166, 0.8301], ["Hf", 0.4302, 0.7047, 0.8283], ["Sn", 0.6171, 0.3512, 0.6934], ["Sn", 0.4532, 0.3639, 0.8298], ["O", 0.7861, 0.6102, 0.7637], ["O", 0.1743, 0.4492, 0.9099], ["Sn", 0.3564, 0.4077, 0.7184], ["O", 0.9767, 0.6836, 0.9142], ["Sn", 0.1018, 0.0779, 0.711], ["O", 0.6672, 0.3156, 0.6271], ["O", 0.4986, 0.1628, 0.7653], ["O", 0.9108, 0.49, 0.8204], ["O", 0.3333, 0.8555, 0.6774], ["Sn", 0.9292, 0.5023, 0.6662], ["O", 0.608, 0.4323, 0.8004], ["O", 0.4795, 0.9822, 0.9592], ["O", 0.1143, 0.4708, 0.7576], ["O", 0.9368, 0.9301, 0.7371], ["O", 0.4912, 0.4318, 0.678], ["O", 0.3164, 0.6318, 0.866], ["O", 0.822, 0.3554, 0.9127], ["O", 0.0023, 0.5246, 0.6288], ["Sn", 0.2062, 0.3833, 0.7772], ["O", 0.2769, 0.2724, 0.8593], ["Sn", 0.1569, 0.8833, 0.8218], ["O", 0.3243, 0.3298, 0.9169], ["Sn", 0.1918, 0.7713, 0.7095], ["O", 0.9171, 0.0652, 0.6951], ["O", 0.6427, 0.9393, 0.9025], ["Sn", 0.972, 0.7759, 0.7499], ["O", 0.7572, 0.5324, 0.6747], ["O", 0.9815, 0.175, 0.9101], ["O", 0.9793, 0.4899, 0.9605], ["O", 0.4001, 0.5105, 0.761], ["O", 0.1867, 0.3435, 0.6291], ["Hf", 0.9761, 0.3371, 0.8945], ["Sn", 0.3172, 0.4965, 0.9426], ["O", 0.4809, 0.8828, 0.857], ["Sn", 0.8219, 0.5856, 0.804], ["O", 0.3387, 0.5751, 0.7123], ["Sn", 0.3188, 0.455, 0.8797], ["O", 0.0387, 0.7118, 0.6771], ["O", 0.03, 0.0147, 0.9646], ["O", 0.0832, 0.3461, 0.8572], ["O", 0.1669, 0.8742, 0.6273], ["O", 0.8229, 0.8141, 0.6714], ["O", 0.5087, 0.3646, 0.7281], ["O", 0.6512, 0.04, 0.7558], ["O", 0.9045, 0.2019, 0.7426], ["O", 0.151, 0.9961, 0.6747], ["Sn", 0.6838, 0.0268, 0.849], ["O", 0.1647, 0.8488, 0.9616], ["Sn", 0.9946, 0.8322, 0.6514], ["Sn", 0.6577, 0.6251, 0.6558], ["O", 0.6562, 0.0937, 0.8112], ["O", 0.6463, 0.8366, 0.8309], ["O", 0.173, 0.3134, 0.9618]]}, "structure_after_r2scan": {"lattice_angstrom": [[9.567, 5.524, 0.0], [-9.567, 5.524, 0.0], [0.0, 0.0, 47.601]], "sites_fractional": [["Ga", 0.9994, 0.5012, 0.5909], ["Ga", 0.1692, 0.8348, 0.5886], ["Ga", 0.0003, 0.0011, 0.5895], ["Ga", 0.1713, 0.3363, 0.5908], ["Ga", 0.3339, 0.6667, 0.5894], ["Ga", 0.3356, 0.1678, 0.5891], ["Ga", 0.5031, 0.5027, 0.5876], ["Ga", 0.6673, 0.8361, 0.5892], ["Ga", 0.5003, 0.9987, 0.5886], ["Ga", 0.6679, 0.3318, 0.5898], ["Ga", 0.8341, 0.6666, 0.5881], ["Ga", 0.8373, 0.1664, 0.5896], ["N", 0.1669, 0.6675, 0.5762], ["N", 0.3361, 0.0022, 0.5759], ["N", 0.1679, 0.1666, 0.5766], ["N", 0.335, 0.5012, 0.5756], ["N", 0.5012, 0.8347, 0.5754], ["N", 0.5015, 0.3331, 0.5757], ["N", 0.669, 0.6703, 0.5756], ["N", 0.8356, 0.0008, 0.5757], ["N", 0.669, 0.1643, 0.5761], ["N", 0.8331, 0.4995, 0.5759], ["N", 0.0021, 0.8351, 0.576], ["N", 0.0031, 0.335, 0.5773], ["Ga", 0.1665, 0.6664, 0.5353], ["Ga", 0.3339, 0.0005, 0.5347], ["Ga", 0.1667, 0.1669, 0.5353], ["Ga", 0.3331, 0.5001, 0.5349], ["Ga", 0.5001, 0.8335, 0.5348], ["Ga", 0.5004, 0.3331, 0.5349], ["Ga", 0.667, 0.6675, 0.5347], ["Ga", 0.8336, 0.0002, 0.5349], ["Ga", 0.6671, 0.1663, 0.5351], ["Ga", 0.8335, 0.4996, 0.5351], ["Ga", 0.0003, 0.8339, 0.5349], ["Ga", 0.0007, 0.3339, 0.5357], ["N", 0.0, 0.5, 0.5214], ["N", 0.1667, 0.8333, 0.5214], ["N", 0.0, 0.0, 0.5214], ["N", 0.1667, 0.3333, 0.5214], ["N", 0.3333, 0.6667, 0.5214], ["N", 0.3333, 0.1667, 0.5214], ["N", 0.5, 0.5, 0.5214], ["N", 0.6667, 0.8333, 0.5214], ["N", 0.5, 0.0, 0.5214], ["N", 0.6667, 0.3333, 0.5214], ["N", 0.8333, 0.6667, 0.5214], ["N", 0.8333, 0.1667, 0.5214], ["Ga", 0.0, 0.5, 0.4803], ["Ga", 0.1667, 0.8333, 0.4803], ["Ga", 0.0, 0.0, 0.4803], ["Ga", 0.1667, 0.3333, 0.4803], ["Ga", 0.3333, 0.6667, 0.4803], ["Ga", 0.3333, 0.1667, 0.4803], ["Ga", 0.5, 0.5, 0.4803], ["Ga", 0.6667, 0.8333, 0.4803], ["Ga", 0.5, 0.0, 0.4803], ["Ga", 0.6667, 0.3333, 0.4803], ["Ga", 0.8333, 0.6667, 0.4803], ["Ga", 0.8333, 0.1667, 0.4803], ["N", 0.1667, 0.6667, 0.4669], ["N", 0.3333, 1.0, 0.4669], ["N", 0.1667, 0.1667, 0.4669], ["N", 0.3333, 0.5, 0.4669], ["N", 0.5, 0.8333, 0.4669], ["N", 0.5, 0.3333, 0.4669], ["N", 0.6667, 0.6667, 0.4669], ["N", 0.8333, 1.0, 0.4669], ["N", 0.6667, 0.1667, 0.4669], ["N", 0.8333, 0.5, 0.4669], ["N", 0.0, 0.8333, 0.4669], ["N", 1.0, 0.3333, 0.4669], ["Ga", 0.1667, 0.6667, 0.4257], ["Ga", 0.3333, 1.0, 0.4257], ["Ga", 0.1667, 0.1667, 0.4257], ["Ga", 0.3333, 0.5, 0.4257], ["Ga", 0.5, 0.8333, 0.4257], ["Ga", 0.5, 0.3333, 0.4257], ["Ga", 0.6667, 0.6667, 0.4257], ["Ga", 0.8333, 1.0, 0.4257], ["Ga", 0.6667, 0.1667, 0.4257], ["Ga", 0.8333, 0.5, 0.4257], ["Ga", 0.0, 0.8333, 0.4257], ["Ga", 1.0, 0.3333, 0.4257], ["N", 0.0, 0.5, 0.4123], ["N", 0.1667, 0.8333, 0.4123], ["N", 0.0, 0.0, 0.4123], ["N", 0.1667, 0.3333, 0.4123], ["N", 0.3333, 0.6667, 0.4123], ["N", 0.3333, 0.1667, 0.4123], ["N", 0.5, 0.5, 0.4123], ["N", 0.6667, 0.8333, 0.4123], ["N", 0.5, 0.0, 0.4123], ["N", 0.6667, 0.3333, 0.4123], ["N", 0.8333, 0.6667, 0.4123], ["N", 0.8333, 0.1667, 0.4123], ["Ga", 0.0, 0.5, 0.3712], ["Ga", 0.1667, 0.8333, 0.3712], ["Ga", 0.0, 0.0, 0.3712], ["Ga", 0.1667, 0.3333, 0.3712], ["Ga", 0.3333, 0.6667, 0.3712], ["Ga", 0.3333, 0.1667, 0.3712], ["Ga", 0.5, 0.5, 0.3712], ["Ga", 0.6667, 0.8333, 0.3712], ["Ga", 0.5, 0.0, 0.3712], ["Ga", 0.6667, 0.3333, 0.3712], ["Ga", 0.8333, 0.6667, 0.3712], ["Ga", 0.8333, 0.1667, 0.3712], ["N", 0.1667, 0.6667, 0.3577], ["N", 0.3333, 1.0, 0.3577], ["N", 0.1667, 0.1667, 0.3577], ["N", 0.3333, 0.5, 0.3577], ["N", 0.5, 0.8333, 0.3577], ["N", 0.5, 0.3333, 0.3577], ["N", 0.6667, 0.6667, 0.3577], ["N", 0.8333, 1.0, 0.3577], ["N", 0.6667, 0.1667, 0.3577], ["N", 0.8333, 0.5, 0.3577], ["N", 0.0, 0.8333, 0.3577], ["N", 1.0, 0.3333, 0.3577], ["H", 0.3333, 1.0, 0.3363], ["H", 0.1667, 0.1667, 0.3363], ["H", 0.3333, 0.5, 0.3363], ["H", 0.5, 0.8333, 0.3363], ["H", 0.6667, 0.6667, 0.3363], ["H", 0.6667, 0.1667, 0.3363], ["H", 0.8333, 0.5, 0.3363], ["H", 0.0, 0.8333, 0.3363], ["H", 1.0, 0.3333, 0.3363], ["Ga", 0.998, 0.4995, 0.9985], ["Ga", 0.165, 0.8321, 0.0007], ["Ga", 0.0012, 0.003, 0.0032], ["Ga", 0.1639, 0.3306, 0.0004], ["Ga", 0.3321, 0.6675, 0.9993], ["Ga", 0.3322, 0.1659, 0.001], ["Ga", 0.4976, 0.499, 0.0009], ["Ga", 0.6651, 0.8321, 0.9996], ["Ga", 0.4968, 0.9971, 0.9983], ["Ga", 0.6662, 0.3336, 0.0011], ["Ga", 0.8306, 0.6652, 0.0015], ["Ga", 0.8308, 0.1623, 0.9975], ["N", 0.1645, 0.6657, 0.0131], ["N", 0.332, 0.9994, 0.0135], ["N", 0.1693, 0.1691, 0.0146], ["N", 0.3306, 0.499, 0.0134], ["N", 0.4986, 0.8331, 0.0131], ["N", 0.4983, 0.3324, 0.0138], ["N", 0.6638, 0.6645, 0.0136], ["N", 0.8319, 0.9993, 0.0139], ["N", 0.6651, 0.1649, 0.0121], ["N", 0.8325, 0.4998, 0.014], ["N", 0.9982, 0.8325, 0.014], ["N", 0.9968, 0.331, 0.0122], ["Ga", 0.1663, 0.6661, 0.0541], ["Ga", 0.3337, 0.9999, 0.0544], ["Ga", 0.1677, 0.1678, 0.0552], ["Ga", 0.3328, 0.5001, 0.0544], ["Ga", 0.4997, 0.8335, 0.054], ["Ga", 0.4999, 0.3334, 0.0547], ["Ga", 0.6663, 0.6668, 0.0546], ["Ga", 0.8324, 0.0002, 0.0545], ["Ga", 0.6666, 0.1658, 0.0537], ["Ga", 0.8338, 0.5, 0.0546], ["Ga", 0.0, 0.833, 0.0549], ["Ga", 0.999, 0.3328, 0.0536], ["N", 0.0, 0.5, 0.068], ["N", 0.1667, 0.8333, 0.068], ["N", 0.0, 0.0, 0.068], ["N", 0.1667, 0.3333, 0.068], ["N", 0.3333, 0.6667, 0.068], ["N", 0.3333, 0.1667, 0.068], ["N", 0.5, 0.5, 0.068], ["N", 0.6667, 0.8333, 0.068], ["N", 0.5, 0.0, 0.068], ["N", 0.6667, 0.3333, 0.068], ["N", 0.8333, 0.6667, 0.068], ["N", 0.8333, 0.1667, 0.068], ["Ga", 0.0, 0.5, 0.1091], ["Ga", 0.1667, 0.8333, 0.1091], ["Ga", 0.0, 0.0, 0.1091], ["Ga", 0.1667, 0.3333, 0.1091], ["Ga", 0.3333, 0.6667, 0.1091], ["Ga", 0.3333, 0.1667, 0.1091], ["Ga", 0.5, 0.5, 0.1091], ["Ga", 0.6667, 0.8333, 0.1091], ["Ga", 0.5, 0.0, 0.1091], ["Ga", 0.6667, 0.3333, 0.1091], ["Ga", 0.8333, 0.6667, 0.1091], ["Ga", 0.8333, 0.1667, 0.1091], ["N", 0.1667, 0.6667, 0.1226], ["N", 0.3333, 1.0, 0.1226], ["N", 0.1667, 0.1667, 0.1226], ["N", 0.3333, 0.5, 0.1226], ["N", 0.5, 0.8333, 0.1226], ["N", 0.5, 0.3333, 0.1226], ["N", 0.6667, 0.6667, 0.1226], ["N", 0.8333, 1.0, 0.1226], ["N", 0.6667, 0.1667, 0.1226], ["N", 0.8333, 0.5, 0.1226], ["N", 0.0, 0.8333, 0.1226], ["N", 1.0, 0.3333, 0.1226], ["Ga", 0.1667, 0.6667, 0.1637], ["Ga", 0.3333, 1.0, 0.1637], ["Ga", 0.1667, 0.1667, 0.1637], ["Ga", 0.3333, 0.5, 0.1637], ["Ga", 0.5, 0.8333, 0.1637], ["Ga", 0.5, 0.3333, 0.1637], ["Ga", 0.6667, 0.6667, 0.1637], ["Ga", 0.8333, 1.0, 0.1637], ["Ga", 0.6667, 0.1667, 0.1637], ["Ga", 0.8333, 0.5, 0.1637], ["Ga", 0.0, 0.8333, 0.1637], ["Ga", 1.0, 0.3333, 0.1637], ["N", 0.0, 0.5, 0.1771], ["N", 0.1667, 0.8333, 0.1771], ["N", 0.0, 0.0, 0.1771], ["N", 0.1667, 0.3333, 0.1771], ["N", 0.3333, 0.6667, 0.1771], ["N", 0.3333, 0.1667, 0.1771], ["N", 0.5, 0.5, 0.1771], ["N", 0.6667, 0.8333, 0.1771], ["N", 0.5, 0.0, 0.1771], ["N", 0.6667, 0.3333, 0.1771], ["N", 0.8333, 0.6667, 0.1771], ["N", 0.8333, 0.1667, 0.1771], ["Ga", 0.0, 0.5, 0.2182], ["Ga", 0.1667, 0.8333, 0.2182], ["Ga", 0.0, 0.0, 0.2182], ["Ga", 0.1667, 0.3333, 0.2182], ["Ga", 0.3333, 0.6667, 0.2182], ["Ga", 0.3333, 0.1667, 0.2182], ["Ga", 0.5, 0.5, 0.2182], ["Ga", 0.6667, 0.8333, 0.2182], ["Ga", 0.5, 0.0, 0.2182], ["Ga", 0.6667, 0.3333, 0.2182], ["Ga", 0.8333, 0.6667, 0.2182], ["Ga", 0.8333, 0.1667, 0.2182], ["N", 0.1667, 0.6667, 0.2317], ["N", 0.3333, 1.0, 0.2317], ["N", 0.1667, 0.1667, 0.2317], ["N", 0.3333, 0.5, 0.2317], ["N", 0.5, 0.8333, 0.2317], ["N", 0.5, 0.3333, 0.2317], ["N", 0.6667, 0.6667, 0.2317], ["N", 0.8333, 1.0, 0.2317], ["N", 0.6667, 0.1667, 0.2317], ["N", 0.8333, 0.5, 0.2317], ["N", 0.0, 0.8333, 0.2317], ["N", 1.0, 0.3333, 0.2317], ["H", 0.3333, 1.0, 0.2531], ["H", 0.1667, 0.1667, 0.2531], ["H", 0.3333, 0.5, 0.2531], ["H", 0.5, 0.8333, 0.2531], ["H", 0.6667, 0.6667, 0.2531], ["H", 0.6667, 0.1667, 0.2531], ["H", 0.8333, 0.5, 0.2531], ["H", 0.0, 0.8333, 0.2531], ["H", 1.0, 0.3333, 0.2531], ["O", 0.5434, 0.6852, 0.6719], ["O", 0.1729, 0.0032, 0.9185], ["O", 0.2735, 0.5273, 0.8097], ["O", 0.321, 0.6534, 0.9611], ["Sn", 0.9925, 0.8445, 0.9414], ["O", 0.6648, 0.8462, 0.6281], ["O", 0.5616, 0.2991, 0.8537], ["O", 0.8429, 0.9904, 0.781], ["O", 0.213, 0.2436, 0.7405], ["O", 0.3009, 0.8335, 0.9077], ["O", 0.8967, 0.0602, 0.8436], ["Sn", 0.4494, 0.6972, 0.744], ["Sn", 0.8547, 0.8998, 0.8163], ["O", 0.903, 0.9294, 0.9187], ["Sn", 0.3337, 0.0113, 0.6539], ["O", 0.9815, 0.9905, 0.629], ["Hf", 0.1251, 0.1572, 0.9318], ["Sn", 0.8296, 0.9904, 0.655], ["O", 0.6449, 0.7931, 0.7306], ["Sn", 0.6496, 0.2876, 0.8883], ["O", 0.0667, 0.5114, 0.6962], ["Sn", 0.3439, 0.3373, 0.6487], ["O", 0.0373, 0.2681, 0.7995], ["O", 0.162, 0.911, 0.7256], ["Sn", 0.4948, 0.3357, 0.9385], ["O", 0.3605, 0.8205, 0.7362], ["O", 0.8273, 0.1432, 0.9592], ["O", 0.5146, 0.4972, 0.6263], ["O", 0.6561, 0.4527, 0.9116], ["O", 0.0765, 0.0088, 0.8184], ["O", 0.5097, 0.1578, 0.6755], ["O", 0.293, 0.2848, 0.8045], ["O", 0.8374, 0.6806, 0.6269], ["O", 0.4811, 0.5434, 0.8456], ["O", 0.6686, 0.8197, 0.9618], ["O", 0.0281, 0.7771, 0.7901], ["O", 0.2451, 0.2623, 0.6872], ["Sn", 0.8339, 0.5056, 0.9393], ["Sn", 0.1167, 0.7418, 0.8862], ["O", 0.4768, 0.4818, 0.9615], ["O", 0.4895, 0.998, 0.6294], ["Sn", 0.7993, 0.9869, 0.7336], ["O", 0.0404, 0.6402, 0.7369], ["O", 0.7667, 0.3928, 0.7243], ["Hf", 0.1131, 0.5291, 0.8322], ["O", 0.4612, 0.7901, 0.7837], ["O", 0.4873, 0.1701, 0.9145], ["O", 0.3506, 0.9953, 0.7974], ["Sn", 0.8302, 0.1747, 0.7816], ["Sn", 0.7674, 0.976, 0.9363], ["O", 0.3466, 0.1737, 0.6294], ["O", 0.3415, 0.1684, 0.9608], ["O", 0.8292, 0.3547, 0.7715], ["O", 0.8291, 0.1464, 0.6291], ["O", 0.7614, 0.2016, 0.8718], ["Sn", 0.11, 0.1981, 0.8324], ["Sn", 0.4677, 0.9733, 0.7684], ["Hf", 0.6491, 0.3604, 0.7597], ["Sn", 0.3346, 0.9953, 0.9382], ["Hf", 0.4513, 0.7937, 0.8939], ["Sn", 0.6726, 0.1625, 0.6493], ["O", 0.1329, 0.8753, 0.8585], ["O", 0.6619, 0.3635, 0.9626], ["O", 0.6614, 0.9964, 0.6715], ["Hf", 0.966, 0.4133, 0.7333], ["O", 0.3564, 0.6881, 0.6267], ["O", 0.4533, 0.6187, 0.908], ["O", 0.8447, 0.6723, 0.962], ["Hf", 0.4836, 0.8031, 0.6551], ["O", 0.0498, 0.5521, 0.8725], ["O", 0.2382, 0.7354, 0.8251], ["O", 0.7949, 0.3087, 0.6772], ["O", 0.8167, 0.7159, 0.829], ["Hf", 0.4351, 0.7179, 0.8248], ["Sn", 0.63, 0.3511, 0.6928], ["Sn", 0.4669, 0.3697, 0.8294], ["O", 0.7984, 0.6131, 0.7627], ["O", 0.1844, 0.459, 0.9077], ["Sn", 0.3708, 0.4068, 0.7171], ["O", 0.9694, 0.6891, 0.9145], ["Sn", 0.1153, 0.0776, 0.7099], ["O", 0.6743, 0.315, 0.6274], ["O", 0.5177, 0.1665, 0.7593], ["O", 0.9391, 0.51, 0.8191], ["O", 0.3378, 0.8506, 0.6766], ["Sn", 0.9384, 0.5067, 0.6652], ["O", 0.6241, 0.4306, 0.8002], ["O", 0.4771, 0.9839, 0.96], ["O", 0.1351, 0.4698, 0.7556], ["O", 0.9532, 0.9342, 0.7365], ["O", 0.5004, 0.4284, 0.6774], ["O", 0.3228, 0.6339, 0.8632], ["O", 0.8365, 0.3726, 0.9103], ["O", 0.0128, 0.5211, 0.6284], ["Sn", 0.2233, 0.3801, 0.7762], ["O", 0.2809, 0.2783, 0.8588], ["Sn", 0.1806, 0.8857, 0.8182], ["O", 0.3281, 0.3327, 0.9162], ["Sn", 0.1901, 0.7504, 0.7072], ["O", 0.9299, 0.0663, 0.6943], ["O", 0.6382, 0.9403, 0.9045], ["Sn", 0.9855, 0.7782, 0.7489], ["O", 0.765, 0.5311, 0.6739], ["O", 0.9923, 0.1871, 0.9095], ["O", 0.9801, 0.496, 0.9606], ["O", 0.4172, 0.5086, 0.7596], ["O", 0.1923, 0.3373, 0.6288], ["Hf", 0.9868, 0.3444, 0.8922], ["Sn", 0.3208, 0.5014, 0.9415], ["O", 0.493, 0.8923, 0.8559], ["Sn", 0.8347, 0.5902, 0.8031], ["O", 0.3506, 0.5732, 0.7111], ["Sn", 0.3336, 0.4637, 0.8785], ["O", 0.0397, 0.7142, 0.6763], ["O", 0.0303, 0.0205, 0.9648], ["O", 0.0814, 0.3479, 0.8545], ["O", 0.1746, 0.8743, 0.6271], ["O", 0.8305, 0.8154, 0.6709], ["O", 0.5285, 0.3732, 0.7272], ["O", 0.6636, 0.0388, 0.7537], ["O", 0.9172, 0.2037, 0.7411], ["O", 0.1614, 0.9995, 0.6738], ["Sn", 0.6965, 0.0342, 0.8468], ["O", 0.1614, 0.8507, 0.9616], ["Sn", 0.0027, 0.837, 0.6503], ["Sn", 0.6668, 0.6253, 0.6551], ["O", 0.6851, 0.1169, 0.8111], ["O", 0.6539, 0.8427, 0.8287], ["O", 0.1747, 0.318, 0.961]]}, "definitions": "The barrier for holes is the channel's valence edge less the insulator's, and that for electrons is the insulator's conduction edge less the channel's. By our own rule, the glass's valence edge passes over one filled level for every 20 anions, which in oxides usually puts it 0.2 to 0.7 eV under the highest, and with nitrogen can put it further. Its conduction edge passes over up to as many empty levels that are spread over fewer than ten atoms.", "run_times": ["r²SCAN and HSE06 on the channel's crystal (4 atoms): 11 s on 16 vCPUs (Intel Xeon).", "melt, quench and vibrations of the glass with PET-MAD, 6 runs (105 atoms): 2,421 to 2,535 s each on 4 vCPUs (AMD EPYC).", "r²SCAN relaxation of the glass in the DFT code, 6 runs (105 atoms): 154 to 639 s each on 16 vCPUs (AMD EPYC, Intel Xeon).", "levels of the glass in the DFT code, once with HSE06 and twice with dielectric-dependent PBE0, 6 runs (105 atoms): 308 to 719 s each on 16 vCPUs (AMD EPYC, Intel Xeon).", "melt and quench of the insulator on the channel with PET-MAD, 10 runs (297 atoms): 724 to 1,535 s each on 16 vCPUs (AMD EPYC, Intel Xeon).", "r²SCAN relaxation of the stack in the DFT code, 10 runs (387 atoms): 436 to 2,059 s each on 16 vCPUs (AMD EPYC, Intel Xeon)."]}